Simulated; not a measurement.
{"formula": "AgInSe2", "space_group": "I-42d", "property": "the electronic and static permittivities, Born charges and optical vibrations at Γ", "method": {"name": "the dielectric response, starting from the crystal as relaxed in r²SCAN", "program": "our DFT code", "as_run": ["Our DFT code calculated the response to a field and the vibrations at Γ by perturbation theory in r²SCAN, for the relaxed crystal. The k-mesh may be coarse for the vibrations. It wasn't refined further, since a small error in their forces would change the static permittivity by under 4%."], "in_general": "Perturbation theory gives the electronic permittivity and, except in most magnets, the Born charges. Where it can't take the ground state's functional, another stands in. Harmonic vibrations give the ions' part. Against measurements, r²SCAN's electronic permittivity was typically 5% off (HSE06's 2%), at worst 31% high or 66% low, and the top frequency 3%. Across 120 crystals, r²SCAN's static permittivity was typically 4% off below 20, and 21% above. Our DFT code gives the electrons' response and force constants. A repeat uses VASP. Our own scripts take slopes where runs give only forces or Berry phases, impose symmetry and sum rules, find the modes, and apply Gonze and Lee's formulas.", "caveats": ["In our tests r²SCAN's ε∞ was 7% above measurement in GaAs, but 29% in Cu₂O, whose band edge has d states."]}, "notes": ["Our DFT code calculated the response to a field and the vibrations at Γ by perturbation theory in r²SCAN, for the relaxed crystal. The k-mesh may be coarse for the vibrations. It wasn't refined further, since a small error in their forces would change the static permittivity by under 4%."], "caution": "Some of these results are doubtful; see the notes after them.", "values": {"electronic_permittivity": null, "static_permittivity": null, "refractive_index": null, "birefringence": null, "lowest_optical_vibration_at_Γ_in_cm⁻¹": null, "highest_vibration_at_Γ_without_the_longitudinal_shift_in_cm⁻¹": null, "highest_vibration_at_Γ_with_the_longitudinal_shift_in_cm⁻¹": null}, "structure": {"cell": {"a": 6.156, "c": 11.858}, "sites": [["Ag", "4a", 0, 0, 0], ["In", "4b", 0, 0, 0.5], ["Se", "8d", 0.2569, 0.25, 0.125]], "relaxed_in": "r²SCAN", "starting_structure": "a measured one from the Crystallography Open Database"}, "notes_on_the_results": {"notes": ["This tool's values are printed only as calculated, and are too unsure to count as results. The response to a field didn't converge with the k-points. Our DFT code puts the error of ε∞ at 2.3.", "Electronic permittivity ε∞, with the ions held: 8.36 in the plane of a and b and 8.69 along c, with a mean of 8.47. Well below the gap and above the vibrations, the mean gives a refractive index of 2.910, and the birefringence is 0.057, with the higher index for a field along c. In r²SCAN, whose gaps are usually too narrow, the least direct gap is only 0.39 eV, so the index and the figures that follow from it may be too large. In our tests r²SCAN's ε∞ was 7% above measurement in GaAs, but 29% in Cu₂O, whose band edge has d states.", "Born charges in e, as means over directions: Ag +1.30, In +2.87, Se −2.08 (principal values −2.92, −1.84 and −1.49).", "Static permittivity, with the ions free and the cell held: 11.3 in the plane of a and b and 12.1 along c, with a mean of 11.6. Of the 3.10 that the ions add to the mean, 0.95 comes from the vibration at 195 cm⁻¹ (kinetic energy 51% Se and 48% In), 0.67 from that at 140 cm⁻¹ (68% Se and 24% Ag) and 0.46 from that at 206 cm⁻¹ (71% Se and 29% In). The lowest vibration that adds 0.1 or more is at 109 cm⁻¹ (55% Ag, 29% In and 16% Se), and adds 0.25. The polar vibrations' mean frequency, weighted by what each adds and taken over inverse squares, is 160 cm⁻¹. That leaves out those under 109 cm⁻¹, which together add only 0.10.", "Optical vibrations at Γ, without the longitudinal shift, in cm⁻¹: 24* (×2), 44*, 52, 62* (×2), 109* (×2), 126, 140*, 146, 148* (×2), 163, 188, 195* (×2), 200, 206*, 207* (×2). Those marked * are infrared-active. The lowest one's kinetic energy is 65% Ag and 27% Se, and the highest one's 69% Se and 31% In. With the field that a long polar wave brings, the highest frequency in any direction is 224 cm⁻¹."], "on_the_method": {"caveats": ["This tool's values are printed only as calculated, and are too unsure to count as results.", "In r²SCAN, whose gaps are usually too narrow, the least direct gap is only 0.39 eV, so the index and the figures that follow from it may be too large."]}}, "run_times": {"this_calculation": ["Our DFT code, r²SCAN DFPT Γ-point phonons, permittivity and Born charges with their ground state (8 atoms, 200 k-points, 800-point k-mesh for the field's response in a reduced basis): 5.4 min on 16 vCPUs (AMD EPYC).", "Our DFT code, r²SCAN DFPT permittivity and Born charges with their ground state (8 atoms, 800 k-points, 1,920-point k-mesh for the field's response in a reduced basis): 13 min on 32 vCPUs (AMD EPYC).", "Together these used 8.4 vCPU-hours."]}}